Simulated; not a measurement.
{"formula": "LaRuF6", "space_group": "Fm-3m", "property": "Mössbauer parameters", "of": {"nucleus": "99Ru"}, "method": {"name": "r²SCAN", "program": "dft", "known_error": "In our tests its isomer shifts missed 11 measured ones by 0.06 mm/s on average, of a range of 1.9."}, "notes": ["The parameters are for atoms at rest. Velocities are for the γ ray of 89.4 keV. The coupling is eQVzz, for the excited level's tabulated quadrupole moment Q of +231 mb (Stone, IAEA, INDC(NDS)-0833, 2021).", "The hyperfine field rests on the calculated magnetic order, leaves out its orbital and dipolar parts, which can be as large, and isn't given as a value. In our tests on two oxides, with parallel spins, it was 0.9 and 2.9 times the measured one.", "The isomer shift is against Ru metal, from the density at the nucleus by a straight line that is fitted to the measured shifts of 11 sites. Four of those are complex ions, which we calculated in salts of our own choice. We haven't compared this nucleus's calculated couplings with measured ones.", "The gradients are those of the magnetic state, whose order, uneven filling of the orbitals or slight distortion can give a site a gradient or an asymmetry that the structure's symmetry forbids.", "The gradient at Ru depends on how its open d shell is filled, which spin–orbit coupling, left out here, can change. In our tests on four salts of Fe with nearly degenerate d orbitals, the splittings were mostly 1.6 to 3 times too large.", "The remaining notes are on the crystal's structure and ground state.", "r²SCAN can choose the wrong magnetic order, or give one to a crystal that really has none."], "caution": "The crystal's structure or ground state is in some doubt; see the notes after the results.", "structure": {"cell": {"a": 8.636}, "sites": [["La", "4a", 0, 0, 0], ["Ru", "4b", 0.5, 0.5, 0.5], ["F", "24e", 0.2693, 0, 0]], "relaxed_in": "r²SCAN", "starting_structure": "a calculated one from the Alexandria database"}, "values": {"sites": {"Ru": {"isomer_shift_mm_per_s": -0.78, "quadrupole_coupling_mm_per_s": -1.91, "Vzz_1e21_V_per_m2": -24.7, "asymmetry": 0, "Vzz_axis": "along ⟨100⟩ (towards a neighbouring F)", "contact_hyperfine_field_T": null}}}, "ground_state": {"method": "r²SCAN", "program": "dft", "energy_above_hull_meV_per_atom": 116, "magnetic_order": "antiferromagnetic"}, "notes_on_the_results": {"notes": ["At Ru the calculation gives a contact hyperfine field of size 24.3 T.", "By Löwdin's projections, Ru's d orbitals hold 6.17 electrons, and dxy + dx²−y² − (dxz + dyz)/2 − dz² is −0.78, with z along the axis of Vzz. These counts move charge from anions to cations, so they compare only between sites with like neighbours, and to about 0.03 electron. A positive imbalance makes Vzz more positive, but uneven p orbitals, which aren't counted, often outweigh it.", "The structure's symmetry would allow no gradient at Ru, but the magnetic order, or a distortion too slight to be shown, breaks that symmetry.", "The remaining notes are on the crystal's structure and ground state.", "A distortion to a lower symmetry shifts atoms by up to 0.03 Å, which is averaged out in the structure that is given.", "Without a U, the gap in r²SCAN of a compound with moments on an open d shell can be several times too narrow.", "The ground state leaves out spin–orbit coupling, which is strong on Ru, and can change or remove the moments, and with them the order and any gap."]}, "run_times": {"this_property": ["r²SCAN single point with electric field gradients (16 atoms, 108 k-points, spin-polarised): 14 s on 16 vCPUs (AMD EPYC).", "r²SCAN single point (16 atoms, 108 k-points, spin-polarised): 19 s on 16 vCPUs (AMD EPYC).", "Together these used 8.8 vCPU-minutes."]}}